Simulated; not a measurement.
{"formula": "PdAu4In2", "space_group": "Cmmm", "property": "Mössbauer parameters", "of": {"nucleus": "197Au"}, "method": {"name": "r²SCAN", "program": "dft", "known_error": "Those of linear gold(I) were 11 to 38% too small, and those of square-planar gold(III) up to 1.9 mm/s off, most of all where the measured one is near zero."}, "notes": ["Spin–orbit coupling is left out, which can move the gradients at and beside Au and In. In our tests it moved some heavy elements' by next to nothing, and Bi's in Bi₂Se₃ by over half.", "Where the asymmetry is near 1, the signs and Vzz's axis say little."], "structure": {"cell": {"a": 7.721, "b": 8.688, "c": 4.032}, "sites": [["Pd", "2a", 0, 0, 0], ["Au", "4e", 0.25, 0.25, 0], ["Au", "4j", 0, 0.2531, 0.5], ["In", "4h", 0.2633, 0, 0.5]], "relaxed_in": "r²SCAN", "starting_structure": "a calculated one from the Alexandria database"}, "values": {"sites": {"Au1": {"isomer_shift_mm_per_s": null, "quadrupole_splitting_mm_per_s": 1.71, "Vzz_1e21_V_per_m2": 14.0, "asymmetry": 0.98}, "Au2": {"isomer_shift_mm_per_s": null, "quadrupole_splitting_mm_per_s": -1.24, "Vzz_1e21_V_per_m2": -11.1, "asymmetry": 0.54, "Vzz_axis": "along c"}}}, "ground_state": {"method": "r²SCAN", "program": "dft", "energy_above_hull_meV_per_atom": 19, "magnetic_order": "none"}, "notes_on_the_results": {"notes": ["The parameters are for atoms at rest. Velocities are for the γ ray of 77.3 keV. The splitting has the sign of eQVzz, for the ground level's tabulated quadrupole moment Q of +547 mb (Stone, IAEA, INDC(NDS)-0833, 2021). A site's number counts its element's sites in the structure's order.", "At Au1 the isomer shift comes out as +1.21 mm/s.", "At Au1 the asymmetry is so near 1 that the quadrupole splitting and Vzz have no sign.", "At Au2 the isomer shift comes out as +1.62 mm/s.", "By Löwdin's projections in the DFT code, Au1's d orbitals hold 9.69 electrons, and dxy + dx²−y² − (dxz + dyz)/2 − dz² is −0.02, with z along the axis of Vzz; Au2's d orbitals hold 9.68 electrons, and dxy + dx²−y² − (dxz + dyz)/2 − dz² is −0.04, with z along the axis of Vzz. These counts move charge from anions to cations, so they compare only between sites with like neighbours, and to about 0.03 electron. A positive imbalance makes Vzz more positive, but uneven p orbitals, which aren't counted, often outweigh it.", "The isomer shift is against a source in Pt, from the density at the nucleus by a straight line that is fitted to the measured shifts of 12 sites. It misses those by nearly a fifth of their range, so the shift isn't given as a value."]}, "run_times": {"this_property": ["r²SCAN single point with electric field gradients (7 atoms, 2,940 k-points): 76 s on 4 vCPUs (Intel Xeon).", "r²SCAN single point with electric field gradients on a coarser k-mesh as a check (7 atoms, 1,458 k-points): 76 s on 4 vCPUs (Intel Xeon).", "r²SCAN single point (7 atoms, 686 k-points): 39 s on 4 vCPUs (AMD EPYC).", "Together these used 13 vCPU-minutes."]}}